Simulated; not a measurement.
{"formula": "Ca6Pb2NCl", "space_group": "Fm-3m", "property": "a calculation that gave no result", "of": {"calculation": "an absorption spectrum with spin–orbit coupling", "settings": {"gap": "HSE06", "wavelength": 589, "thickness": 500}}, "method": {"name": "an absorption spectrum with spin–orbit coupling, for the crystal as relaxed in r²SCAN+rVV10", "program": "dft"}, "notes": ["The remaining notes are on the crystal's structure and ground state.", "The ground state's two gaps alone don't show whether spin–orbit coupling has inverted the bands.", "Without spin–orbit coupling, the gap in r²SCAN+rVV10 of a compound of Pb, Bi or Po can be far wider than the real one, as it is in PbTe and Bi₂Te₃.", "With spin–orbit coupling a gap in r²SCAN+rVV10 is usually too narrow, unless the bands are inverted, so it needn't be nearer the real one than the gap without."], "structure": {"cell": {"a": 10.133}, "sites": [["Ca", "24e", 0.2317, 0, 0], ["Pb", "8c", 0.25, 0.25, 0.25], ["N", "4a", 0, 0, 0], ["Cl", "4b", 0.5, 0.5, 0.5]], "relaxed_in": "r²SCAN+rVV10", "starting_structure": "a calculated one from the Alexandria database"}, "ground_state": {"method": "r²SCAN+rVV10", "program": "dft", "energy_above_hull_meV_per_atom": 4, "magnetic_order": "none"}, "notes_on_the_results": {"notes": ["With spin–orbit coupling r²SCAN's bands have no gap, against 0.31 eV without it, and a metal's spectrum with the coupling hasn't been set up here."]}, "run_times": {"this_calculation": ["r²SCAN single point, 2 runs (10 atoms): 9 s (4×4×4 k-mesh) and 11 s (6×6×6 k-mesh) on 4 vCPUs (Intel Xeon).", "r²SCAN single point with band energies, 3 runs (10 atoms, 5×5×5 k-mesh): from 10 s (bands at 2 k-points) to 22 s (bands at 32 k-points) on 4 vCPUs (Intel Xeon), summing to 42 s.", "r²SCAN+SOC single point with band energies (10 atoms, 4×4×4 k-mesh, with a search for the band edges over many further k-points): 27 s on 16 vCPUs (Intel Xeon).", "Together these used 11 vCPU-minutes."]}}